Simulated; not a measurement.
{"formula": "C6H4Cl2N2NiS", "space_group": "Pmma", "property": "refractive index and optical absorption", "method": {"name": "r²SCAN+rVV10 by independent particles, moved to HSE06's gap, without excitons, local fields, phonons or spin–orbit coupling", "program": "dft", "known_error": "We have no test on magnets, and in our tests on 54 other crystals with direct gaps over 1.2 eV, it missed the refractive index measured below the gap by 3% on average."}, "notes": ["In a magnet one shift for all transitions is crude, and those within an ion's own shell, which colour many such crystals, are missing. Local fields would lower the index and the absorption most for light polarised perpendicular to its layers. In our tests on four layered semiconductors, that index less the one within the layers was 0.2 to 0.6 too high, so a large birefringence may be half the real one, and a small one many times too small or of the wrong sign.", "The onsets share the error of HSE06's gap. In our tests on 44 magnetic insulators of 3d metals, HSE06 missed the measured gap, mostly an edge of absorption, by 0.7 eV on average, and was usually too wide.", "Coordinates of k are in the reciprocal axes of the conventional cell.", "The remaining notes are on the crystal's structure and ground state.", "Without a U, the gap in r²SCAN+rVV10 of a compound with moments on an open d shell can be several times too narrow.", "r²SCAN+rVV10 can choose the wrong magnetic order, or give one to a crystal that really has none."], "caution": "Some of these results are doubtful; see the notes after them.", "values": {"refractive_index_at_long_wavelengths": 2.01, "electronic_permittivity": 4.05, "refractive_index_at_589_nm": 2.12, "refractive_index_at_589_nm_by_polarisation": {"along a": 2.15, "along b": 1.78, "along c": 2.38}, "birefringence_at_long_wavelengths": 0.487, "birefringence_at_589_nm": 0.599, "abbe_number": null, "onset_of_direct_absorption_at_1_per_μm_eV": 3.03, "onset_above_band_gap_eV": 0.85, "onset_of_direct_absorption_at_10_per_μm_eV": 3.11, "direct_absorption_at_589_nm_per_μm": 0, "efficiency_of_an_ideal_solar_cell_0.5_μm_thick_by_direct_absorption_percent": 2.9}, "structure": {"cell": {"a": 12.598, "b": 3.53, "c": 8.707}, "sites": [["Ni", "2a", 0, 0, 0], ["C", "4i", 0.1361, 0, 0.3741], ["C", "4i", 0.1929, 0, 0.2347], ["C", "4i", 0.1937, 0, 0.5074], ["N", "4i", 0.1527, 0, 0.0908], ["H", "4i", 0.0505, 0, 0.3731], ["H", "4i", 0.1525, 0, 0.6166], ["S", "2e", 0.25, 0, 0.9691], ["Cl", "4j", 0.0516, 0.5, 0.8269]], "relaxed_in": "r²SCAN+rVV10", "starting_structure": "a measured one from the Crystallography Open Database"}, "ground_state": {"method": "r²SCAN+rVV10", "program": "dft", "energy_above_hull_meV_per_atom": 249, "magnetic_order": "antiferromagnetic"}, "notes_on_the_results": {"notes": ["Every transition is moved up by 0.97 eV, which makes the least direct gap 2.98 eV, as in HSE06. The band gap in HSE06 is 2.17 eV, and without phonons nothing is absorbed between the two.", "The transition across r²SCAN+rVV10's least direct gap, at the zone-boundary point k = (0.5, 0.5, 0.5), is weak: its Kane energy 2|p|²/m is 0.07 eV, as a mean over polarisations (0.00 along a, 0.00 along b and 0.20 along c). That is summed over the 2 transitions within about 0.03 eV of the lowest. The first transition at that point whose mean Kane energy is 1 eV or more lies 1.94 eV higher.", "Some polarisation reaches 1 per μm at 3.00 eV, and at 3.41 eV all of them do, a spread of 0.41 eV. By axis, it is first reached at 3.05 eV along a, 3.41 eV along b and 3.00 eV along c.", "Up to 10 eV, the mean ε₂, smoothed, has peaks of 4.8 at 4.3 eV, 5.9 at 6.4 eV and 2.5 at 9.6 eV.", "The mean index rises by 0.1073 from 656 to 486 nm, for an Abbe number of 10.4, which doesn't count, since with phonons the crystal would absorb some of that light across its indirect gap.", "Sunlight (AM1.5G) offers 11.1 mA/cm² above the band gap of 2.17 eV, of which a film 500 nm thick on a mirror, with no reflection at its front, absorbs 1.8 by direct transitions. With only the radiative loss of a perfect absorber with that gap, a film's efficiency would be 2.9%. With so indirect a gap a real film also absorbs with a phonon's help, as silicon does, and could be far more efficient."]}, "run_times": {"this_property": ["HSE06 single point with band energies (32 atoms, 24 k-points, bands at 6 k-points, spin-polarised): 58 s on 16 vCPUs (AMD EPYC).", "r²SCAN+rVV10 single point with independent-particle optics, 2 runs (32 atoms, 96 k-points, spin-polarised): 68 s (1 k-point for the optics, 54 empty bands) and 11 min (98 empty bands) on 16 vCPUs (AMD EPYC).", "Together these used 3.5 vCPU-hours."]}}